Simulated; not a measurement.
{"formula": "SrTe", "space_group": "Fm-3m", "property": "an insulator's quasiparticle gap, as photoemission measures it", "method": {"name": "a repeat of G₀W₀, starting from the crystal as relaxed in r²SCAN+rVV10", "program": "VASP 6.6.1", "settings": {"start": "r²SCAN"}, "as_run": ["G₀W₀ was repeated only on a coarser k-mesh and with the smaller bases, with no estimate of the repeat's own error. The corrections for finer meshes and for the largest basis are our DFT code's in both results, and are unchecked."], "by_quantity": ["band gap, least direct gap: G₀W₀ from r²SCAN"], "the_first_calculation_in_general": "One step of many-body perturbation theory corrects a starting functional's band edges for screened exchange and correlation. Excitons, phonons and spin–orbit coupling, which usually lower absorption edges, are left out. Started from r²SCAN it averaged 0.1 eV above 24 simple solids' measured gaps, and started from HSE06 0.3, scattering by 0.2. From r²SCAN, shallow filled d levels left gaps too narrow, by 1.4 eV in CuCl and 0.5 in ZnO, probably partly because our basis is incomplete. Our DFT code calculates the quasiparticle levels. Our own scripts extrapolate them in plane waves and k-points, interpolate the corrections onto the crystal's denser bands, and for heavy atoms may estimate spin–orbit coupling from its effect in r²SCAN."}, "caution": "Some of these results are doubtful; see the notes after them.", "values": {"band_gap_by_G₀W₀_from_r²SCAN_in_eV": 3.27, "least_direct_gap_by_G₀W₀_from_r²SCAN_in_eV": 4.08, "excess_of_the_least_direct_gap_over_the_band_gap_by_G₀W₀_from_r²SCAN_in_eV": 0.81}, "structure": {"cell": {"a": 6.666}, "sites": [["Sr", "4a", 0, 0, 0], ["Te", "4b", 0.5, 0.5, 0.5]], "relaxed_in": "r²SCAN+rVV10", "starting_structure": "a calculated one from the Materials Project"}, "notes_on_the_results": {"notes": ["VASP repeated G₀W₀ from r²SCAN on the ground state's structure, with its own PAW files, on 27 k-points. A band edge lies off that mesh, so the two codes are taken to differ there as they do on it. VASP also repeated the runs that extrapolate the basis, up to a cutoff of 260 eV in the screening, on a coarse mesh. The corrections for finer meshes and higher cutoffs are our DFT code's.", "Band gap by G₀W₀: 3.27 eV with VASP's runs in place of those of our DFT code, against 3.30 from our DFT code alone. The least direct gap is 4.08 eV, against 4.11.", "G₀W₀ was repeated only on a coarser k-mesh and with the smaller bases, with no estimate of the repeat's own error. The corrections for finer meshes and for the largest basis are our DFT code's in both results, and are unchecked."]}, "run_times": {"this_calculation": ["VASP, G₀W₀@r²SCAN quasiparticle energies with their ground state, 4 runs (2 atoms): from 29 s (2×2×2 k-mesh, 192 bands, 100 eV screening cutoff) to 1.9 min (2×2×2 k-mesh, 720 bands, 260 eV screening cutoff) on 16 vCPUs, summing to 3.7 min."]}}